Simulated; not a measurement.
{"formula": "CaSn2As2", "space_group": "R-3m", "property": "electric field gradients and quadrupole couplings", "method": {"name": "r²SCAN+rVV10", "program": "dft", "known_error": "In our tests on 74 crystals, 83 quadrupole couplings of various elements lay typically 10% from the measured ones, and within 25% four times in five, though small ones can be far off."}, "notes": ["The gradients are for atoms at rest. Vzz is the tensor's principal value of largest size. A coupling is the size of eQVzz/h, for the isotope's tabulated quadrupole moment Q (Stone, IAEA, INDC(NDS)-0833, 2021).", "Spin–orbit coupling is left out, which can move the gradients at and beside Sn. In our tests it moved some heavy elements' by next to nothing, and Bi's in Bi₂Se₃ by over half."], "caution": "Some of these results are doubtful; see the notes after them.", "structure": {"cell": {"a": 4.156, "c": 26.005}, "sites": [["Ca", "3a", 0, 0, 0], ["Sn", "6c", 0, 0, 0.2102], ["As", "6c", 0, 0, 0.403]], "relaxed_in": "r²SCAN+rVV10", "starting_structure": "a calculated one, made by putting other elements into a structure from the Materials Project or the Crystallography Open Database and relaxing it with the learned potential PET-OMat"}, "values": {"sites": {"Ca": {"Vzz_1e21_V_per_m2": 0.34, "asymmetry": 0.0, "isotope": "43Ca", "quadrupole_coupling_size_MHz": 0.336, "highest_NQR_line_MHz": 0.072}, "Sn": {"Vzz_1e21_V_per_m2": -6.98, "asymmetry": 0.0}, "As": {"Vzz_1e21_V_per_m2": -5.2, "asymmetry": 0.0, "Vzz_axis": "along c", "isotope": "75As", "quadrupole_coupling_size_MHz": 39.1, "highest_NQR_line_MHz": 19.5}}}, "ground_state": {"method": "r²SCAN+rVV10", "program": "dft", "energy_above_hull_meV_per_atom": 0, "magnetic_order": "none"}, "notes_on_the_results": {"notes": ["By Löwdin's projections, As's p orbital along the axis of Vzz holds 1.37 electrons, and the two across it 1.27 each on average. These counts move charge from anions to cations, so they compare only between sites with like neighbours, and to about 0.03 electron. In our tests an imbalance of under 0.2 electron followed the gradient poorly.", "At Ca and Sn, a coarser mesh of k-points may change the gradient by up to a quarter, or by 0.04 × 10²¹ V/m² where it is small."]}, "run_times": {"this_property": ["r²SCAN+rVV10 single point with electric field gradients (5 atoms, 3,200 k-points): 10 s on 16 vCPUs (AMD EPYC).", "r²SCAN+rVV10 single point with electric field gradients (5 atoms, 1,350 k-points): 16 s on 4 vCPUs (AMD EPYC).", "r²SCAN+rVV10 single point (5 atoms, 722 k-points): 14 s on 4 vCPUs (AMD EPYC).", "Together these used 4.7 vCPU-minutes."]}}